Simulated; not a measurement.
{"formula": "Tl3In2Br5", "space_group": "C2/m", "property": "effective masses", "method": {"name": "r²SCAN+rVV10 without spin–orbit coupling or phonons, as the bare bands' conductivity masses, averaged over each edge's carriers at 300 K", "program": "The DFT code and BoltzTraP2 26.3.1", "known_error": "In our tests against HSE06 with spin–orbit coupling, r²SCAN's mean masses were 8% off for the electrons of 12 semiconductors and 13% off for the holes of nine, which were mostly too light."}, "notes": ["A carrier's mass is the harmonic mean over directions.", "The distance to the next band is the least at one k-point, among the states within 0.1 eV of the edge.", "Spin–orbit coupling on its heavy atoms can change the masses markedly.", "Coordinates of k are in the reciprocal axes of the conventional cell.", "The remaining notes are on the crystal's structure and ground state.", "Without spin–orbit coupling, the gap in r²SCAN+rVV10 of a halide of Tl or Pb is typically about 10% too narrow.", "With spin–orbit coupling a gap in r²SCAN+rVV10 is usually too narrow, so it needn't be nearer the real one than the gap without."], "values": {"electron_mass_mₑ": 0.31, "electron_density_of_states_mass_mₑ": 0.62, "effective_density_of_conduction_states_at_300_K_per_cm3": 1.2e+19, "conduction_bottom_at": "zone-boundary point k = (1, 0, −0.5)", "distance_to_the_next_conduction_band_eV": 1.13, "hole_mass_mₑ": 0.45, "hole_masses_by_direction_mₑ": {"along b": 0.41, "at 13° from the normal to the ab plane": 0.44, "at 13° from a": 0.5}, "hole_density_of_states_mass_mₑ": 0.87, "effective_density_of_valence_states_at_300_K_per_cm3": 2.1e+19, "valence_top_at": "zone-boundary point k = (0.5, 0.5, −0.5)", "distance_to_the_next_valence_band_eV": 0.89}, "structure": {"cell": {"a": 15.438, "b": 4.658, "c": 11.379, "beta": 119.42}, "sites": [["Tl", "2a", 0, 0, 0], ["Tl", "4i", 0.2017, 0, 0.7998], ["In", "4i", 0.4009, 0, 0.5993], ["Br", "2c", 0, 0, 0.5], ["Br", "4i", 0.1992, 0, 0.3024], ["Br", "4i", 0.4004, 0, 0.1017]], "relaxed_in": "r²SCAN+rVV10", "starting_structure": "a calculated one from the Alexandria database"}, "ground_state": {"method": "r²SCAN+rVV10", "program": "dft", "energy_above_hull_meV_per_atom": 51, "magnetic_order": "none"}, "run_times": {"this_property": ["r²SCAN+rVV10 single point with band energies, 6 runs (10 atoms, 30 k-points): from 6 s (bands at 43 k-points) to 24 s (bands at 320 k-points) on 16 vCPUs (Intel Xeon), summing to 93 s.", "BoltzTraP2, band interpolation and Boltzmann transport (10 atoms, 2 bands, 767 irreducible k-points): 20 s on 4 vCPUs (Intel Xeon).", "Together these used 26 vCPU-minutes."]}}